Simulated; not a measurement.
{"formula": "YAuSi", "space_group": "P6_3/mmc", "property": "core-level binding energy in X-ray photoemission", "of": {"line": "Si 2p3/2"}, "method": {"name": "HSE06 without the valence electrons' spin–orbit coupling, with a core electron lifted to the Fermi level on one atom in a supercell of 54 atoms, and the valence electrons relaxed (ΔSCF)", "program": "dft", "known_error": "In our tests without moments, this calculation in HSE06 missed 25 measured lines of B to Ti by 0.45 eV on average, mostly on the low side."}, "notes": ["The energies are the calculation's own, with no measured line to set their scale. In the supercell, the DFT code's search for a lower state of the electrons was off. Satellites, vibrations and surfaces are left out.", "The remaining notes are on the crystal's structure and ground state.", "A measured crystal that otherwise matches it is reported with a distortion to a lower symmetry, which the calculated one lacks."], "values": {"binding_energy_from_the_fermi_level_eV": 98.87, "counted_from": "the Fermi level"}, "structure": {"cell": {"a": 4.247, "c": 7.947}, "sites": [["Y", "2a", 0, 0, 0], ["Au", "2c", "1/3", "2/3", 0.25], ["Si", "2d", "1/3", "2/3", 0.75]], "relaxed_in": "r²SCAN", "starting_structure": "a measured one from the Crystallography Open Database"}, "ground_state": {"method": "r²SCAN", "program": "dft", "energy_above_hull_meV_per_atom": 0, "magnetic_order": "none"}, "notes_on_the_results": {"notes": ["The same calculation in plain r²SCAN gives 100.49 eV. Part of that difference is the core's own, and alike in all of the element's crystals.", "The remaining notes are on the crystal's structure and ground state.", "The crystal's relaxation began in space group P6_3mc with 6 atoms in the primitive cell, and ended within 0.03 Å of the higher symmetry of space group P6_3/mmc."]}, "run_times": {"this_property": ["HSE06 single point (6 atoms, 256 k-points): 28 s on 16 vCPUs (AMD EPYC).", "HSE06 ΔSCF core-level binding energy from a ground state and a spin-polarised core-hole run (54 atoms, 24 k-points): 2.8 h on 32 vCPUs (Intel Xeon).", "r²SCAN single point (6 atoms, 216 k-points): 16 s on 4 vCPUs (AMD EPYC).", "r²SCAN ΔSCF core-level binding energy from a ground state and a spin-polarised core-hole run (54 atoms, 24 k-points): 5.8 min on 16 vCPUs (AMD EPYC).", "Together these used 90 vCPU-hours."]}}